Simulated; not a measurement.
{"formula": "MnIr3", "space_group": "I4/mmm", "property": "optical response and colour of a metal", "method": {"name": "r²SCAN", "program": "dft", "known_error": "In our tests on 21 metals, its reflectance near 633 nm missed the measured one by 4 percentage points in the median, but by 19 to 28 in copper, TiN and AuAl₂, and in an earlier test by 38 in VN."}, "notes": ["The spectrum is that of independent particles, without local fields or spin–orbit coupling. The free electrons' damping isn't calculated, but taken as 0.1 eV. The transitions between bands are smeared by 0.1 eV, and their lifetimes, which would smooth peaks and dips, are left out.", "A reflectance is a flat surface's at normal incidence, and the colour is that of its mirror reflection in daylight. They and ε are means over polarisations. The film is free-standing and has that mean ε, and the sunlight is AM1.5G. The sphere is far smaller than the wavelength, and a value for a range is a mean over photon energy.", "These are the figures of the magnetic order that is given, and can change much with that order. The plasma energy and colour can be far off if the moments are false.", "The lowest plasmon is taken as the first energy at which ε₁ rises through zero with an ε₂ under 2, or under 5 if that zero is sharp.", "The remaining notes are on the crystal's structure and ground state.", "r²SCAN can give a metal moments that are too large, or that the real one lacks, and can choose the wrong order."], "values": {"unscreened_plasma_energy_of_free_electrons_eV": 4.5, "least_unscreened_plasma_energy_over_polarisations_eV": 2.81, "polarisation_of_plasmon_and_onset": "across c", "lowest_plasmon_eV": null, "interband_onset_eV": null, "reflectance_percent": {"450 nm": 67, "550 nm": 68, "633 nm": 68, "650 nm": 69}, "permittivity_at_633_nm": {"ε1": -9.7, "ε2": 40}, "interband_ε2": {"0.5 eV": 182, "0.75 eV": 106, "1 eV": 67, "1.25 eV": 51, "1.5 eV": 49, "2 eV": 39, "3 eV": 26, "5 eV": 7.0}, "plasmonic_quality_−ε1/ε2_at_633_nm": 0.24, "colour_CIELAB": {"L*": 86, "a*": 0, "b*": 1, "C*": 1}, "sunlight_absorbed_by_an_opaque_piece_percent": 28, "daylight_through_a_10_nm_film_percent": 10, "width_of_hyperbolic_range_eV": 0.0, "absorption_of_a_small_sphere_in_water_um2_per_um3": {"400 to 700 nm": 7.9, "700 to 1350 nm": 2.6}, "mean_interband_ε2_from_800_to_2500_nm": 81}, "structure": {"cell": {"a": 3.809, "c": 15.359}, "sites": [["Mn", "4e", 0, 0, 0.1237], ["Ir", "4c", 0, 0.5, 0], ["Ir", "4d", 0, 0.5, 0.25], ["Ir", "4e", 0, 0, 0.3744]], "relaxed_in": "r²SCAN", "starting_structure": "a calculated one from the Alexandria database"}, "ground_state": {"method": "r²SCAN", "program": "dft", "energy_above_hull_meV_per_atom": 12, "magnetic_order": "antiferromagnetic"}, "notes_on_the_results": {"notes": ["The free electrons' plasma energy is 4.50 eV (5.1 across c and 2.8 along c). The plasmon is given for light polarised across c, where the crystal conducts best. That polarisation's ε₁ first rises through zero at 8.63 eV, but with an ε₂ of 3.0 that is too damped to count as a plasmon. With such a loss a zero counts only if its width is under a fifth of its energy, and this one's width is 2.27 eV. That polarisation has no plasmon up to 24 eV.", "For light polarised across c, the ε₂ of the transitions between bands is already over 1 at 0.3 eV, the lowest energy that is looked at, so no onset is given.", "At 633 nm, depending on the polarisation, it reflects 67% across c and 70% along c, a contrast of 3 points.", "The absorption of a small sphere of it in water has no strong, clear peak between 0.5 and 5 eV, but rises to 55 μm² per μm³ by 5 eV. The sphere's plasmon needs ε₁ near −3.5 and a small ε₂.", "From 1.27 eV to 1.59 eV, ε₁ is negative for one polarisation and positive for another, and that is the widest of several such stretches. But to count as hyperbolic it has to be larger in size than ε₂ in both, and no such range is 0.05 eV wide. Within that stretch it comes nearest at 1.52 eV, where ε is −14 + 45i across c and 2.2 + 57i along c."]}, "run_times": {"this_property": ["r²SCAN single point with independent-particle optics (8 atoms, 800 k-points, 75 empty bands, spin-polarised): 64 min on 4 vCPUs (AMD EPYC)."]}}